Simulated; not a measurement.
{"formula": "AgHg2PaBr6", "space_group": "P-3m1", "property": "refractive index and optical absorption", "method": {"name": "r²SCAN+rVV10 by independent particles, moved to HSE06's gap, without excitons, local fields, phonons or spin–orbit coupling", "program": "dft", "known_error": "In our tests on 54 crystals with direct gaps over 1.2 eV, it missed the refractive index measured below the gap by 3% on average, while Abbe numbers were about a quarter too high, and absorption near the edge was often only half the measured."}, "notes": ["If p, d or f levels of Hg and Pa form a band edge, spin–orbit coupling mixes them, which can brighten a weak or forbidden transition, though not one that parity forbids, and can shrink the spread between polarisations. r²SCAN+rVV10 misplaces the f levels of Pa, so the transitions from or to them are unreliable.", "The onsets share the error of HSE06's gap. In our three tests on gaps that end in an empty f level, HSE06 without spin–orbit coupling lay 0 to 1.1 eV above the measured optical gap.", "The remaining notes are on the crystal's structure and ground state.", "Few compounds of Pa have been made, so a missing competing phase is likelier than usual.", "Where empty 5f levels set the gap, that in r²SCAN+rVV10 can be far narrower than a hybrid functional's, and we haven't tested it against measurement.", "With spin–orbit coupling a gap in r²SCAN+rVV10 is usually too narrow, so it needn't be nearer the real one than the gap without."], "caution": "Some of these results are doubtful; see the notes after them.", "values": {"refractive_index_at_long_wavelengths": 2.14, "electronic_permittivity": 4.57, "refractive_index_at_589_nm": 2.38, "refractive_index_at_589_nm_by_polarisation": {"across c": 2.36, "along c": 2.43}, "birefringence_at_long_wavelengths": 0.063, "birefringence_at_589_nm": 0.071, "abbe_number": null, "onset_of_direct_absorption_at_1_per_μm_eV": 1.93, "onset_above_band_gap_eV": 0.07, "onset_of_direct_absorption_at_10_per_μm_eV": 2.68, "direct_absorption_at_589_nm_per_μm": 4.5, "efficiency_of_an_ideal_solar_cell_0.5_μm_thick_by_direct_absorption_percent": 22.6}, "structure": {"cell": {"a": 7.588, "c": 6.76}, "sites": [["Ag", "1a", 0, 0, 0], ["Hg", "2d", "1/3", "2/3", 0.2063], ["Pa", "1b", 0, 0, 0.5], ["Br", "6i", 0.1682, 0.8318, 0.7343]], "relaxed_in": "r²SCAN+rVV10", "starting_structure": "a calculated one from the Alexandria database"}, "ground_state": {"method": "r²SCAN+rVV10", "program": "dft", "energy_above_hull_meV_per_atom": 76, "magnetic_order": "none"}, "notes_on_the_results": {"notes": ["Every transition is moved up by 0.84 eV, which makes the least direct gap 1.90 eV, as in HSE06. The band gap in HSE06 is 1.87 eV, and without phonons nothing is absorbed between the two.", "The transition across r²SCAN+rVV10's least direct gap, at L, is forbidden or nearly so: its Kane energy 2|p|²/m is under 0.01 eV. No transition at that point up to 3.0 eV higher has a mean Kane energy of 1 eV.", "Some polarisation reaches 1 per μm at 1.92 eV, and at 2.06 eV all of them do, a spread of 0.14 eV. By axis, it is first reached at 1.92 eV across c and 2.06 eV along c.", "Up to 9 eV, the mean ε₂, smoothed by 0.1 eV, has 6 peaks, of which the lowest in energy and the most prominent are 0.76 at 2.1 eV, 2.4 at 2.8 eV, 4.1 at 5.4 eV and 6.8 at 6.7 eV.", "Light of 589 nm lies above the direct gap, so the index there is the real part of a complex one, which we haven't tested and which can change fast with the wavelength. The mean index rises by 0.1051 from 656 to 486 nm, for an Abbe number of 13.0, which doesn't count, since the crystal absorbs at or near those wavelengths.", "Sunlight (AM1.5G) offers 17.8 mA/cm² above the band gap of 1.87 eV, of which a film 500 nm thick on a mirror, with no reflection at its front, absorbs 15.7. With only the radiative loss of a perfect absorber with that gap, a film's efficiency would be 22.6%.", "Spin–orbit coupling, which is left out, narrows the least direct gap by 0.12 eV, and may move the onsets by as much.", "The remaining notes are on the crystal's structure and ground state.", "The crystal's strongest bonds, judged by their lengths, formed chains before its relaxation, and now form a three-dimensional network."]}, "run_times": {"this_property": ["HSE06 single point (10 atoms, 48 k-points): 1.7 min on 16 vCPUs (Intel Xeon).", "r²SCAN+rVV10 single point with independent-particle optics (10 atoms, 4×4×4 k-mesh, 128 bands, k·p interpolation between the k-points): 85 s on 4 vCPUs (Intel Xeon).", "r²SCAN+rVV10 single point with independent-particle optics (10 atoms, 4×4×4 k-mesh, 1 k-point for the optics, 29 empty bands): 40 s on 4 vCPUs (Intel Xeon).", "Together these used 36 vCPU-minutes."]}}